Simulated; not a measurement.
{"series": "CH3OH* → CH3O* + H* on Ir(211)", "what_changes": "the layer that covers the face", "about": "These values are gathered from the members' own records, and the series may have further members that aren't given here. A pair of members is compared in the methods that have both. The methods disagree on it if two put it in opposite orders, each by more than any stated margin, and it's otherwise too close to tell if one is within that margin. Signs are counted likewise. A percentage is null where the mean size is within the margin. Agreement between methods doesn't show that they're right.", "quantities": [{"quantity": "the top above the free molecule, in eV", "methods_and_checks": ["Plane-wave PAW DFT. rev-vdW-DF2 made the structures and vibrations, from starts that learned potentials proposed, and r²SCAN+rVV10, optB88-vdW and RPBE are single points on those structures. optB88-vdW is close kin to rev-vdW-DF2, so their agreement shows little. RPBE has no dispersion, so it binds large fragments too weakly, to the slab and to each other. A star marks what is adsorbed. Energies are electronic, with no zero-point energy unless they say so. PET-MAD ran with D3 dispersion. A covered cell keeps its whole layer, and no barrier to getting through that is counted. Against 15 barriers of small molecules on Ru, Rh, Ir and NiAl, derived from measurements (three are those of functionals that match molecular beams, one of them RPBE), the mean absolute error was 0.41 eV (46% of the mean size) in rev-vdW-DF2, 0.50 (55%) in r²SCAN+rVV10, 0.35 (39%) in optB88-vdW and 0.16 (18%) in RPBE. On average rev-vdW-DF2 put the 7 from the gas 0.56 eV (77%) too low, the 5 splittings on the surface 0.29 eV (31%) too low and the 3 recombinations 0.28 eV (22%) too high. In rev-vdW-DF2, 29 differences between them of over 0.2 eV (0.87 on average) were 58% off, and 86% had the right sign. So rev-vdW-DF2 missed our pass mark (0.2 eV and 25%, with differences under 50% off and 85% right in sign). RPBE met it. Trends between faces are barely tested. No measured case had a halogen, a precursor or a large ligand, or was on Mo or a silicide. That check is of clean faces. Among spectators only two values were checked, water's binding among O on Ru and CO's barrier to burning among O on Rh (with 0.44 of a layer, against the measured 0.5), and the mean absolute error was 0.18 eV (20% of the mean size) in rev-vdW-DF2, 0.33 (37%) in r²SCAN+rVV10, 0.18 (21%) in optB88-vdW and 0.27 (30%) in RPBE. These are too few for a pass."], "members": [{"member": "none", "rev-vdW-DF2": -0.36, "r²SCAN+rVV10": -0.48, "optB88-vdW": -0.36, "RPBE": 0.31}, {"member": "(Cp)*, 3 in the cell, or 1.6 a nm² (Cp is cyclopentadienyl, C5H5)", "note": "Its own record lists doubts.", "rev-vdW-DF2": -0.29, "r²SCAN+rVV10": -0.4, "optB88-vdW": -0.31, "RPBE": 0.42}, {"member": "(EtCp)*, 3 in the cell, or 1.6 a nm² (EtCp is ethylcyclopentadienyl, C7H9)", "note": "Its own record lists doubts.", "rev-vdW-DF2": -0.38, "r²SCAN+rVV10": -0.49, "optB88-vdW": -0.4, "RPBE": 0.37}, {"member": "(MeCp)*, 3 in the cell, or 1.6 a nm² (MeCp is methylcyclopentadienyl, C6H7)", "note": "Its own record lists doubts.", "rev-vdW-DF2": -0.35, "r²SCAN+rVV10": -0.47, "optB88-vdW": -0.37, "RPBE": 0.38}, {"member": "acac*, 3 in the cell, or 1.6 a nm² (acac is acetylacetonate, C5H7O2)", "note": "Its own record lists doubts. ", "rev-vdW-DF2": -0.2, "r²SCAN+rVV10": -0.3, "optB88-vdW": -0.22, "RPBE": 0.34}, {"member": "hfac*, 3 in the cell, or 1.6 a nm² (hfac is hexafluoroacetylacetonate, C5HO2F6)", "note": "Its own record lists doubts.", "rev-vdW-DF2": -0.68, "r²SCAN+rVV10": -0.78, "optB88-vdW": -0.63, "RPBE": 0.02}, {"member": "CH2CHCH2*, 2 in the cell, or 1.8 a nm²", "note": "Its own record lists doubts.", "rev-vdW-DF2": -0.31, "r²SCAN+rVV10": -0.4, "optB88-vdW": -0.34, "RPBE": 0.46}, {"member": "CO*, 10 in the cell, or 9.1 a nm²", "note": "Its own record lists doubts.", "rev-vdW-DF2": 0.17, "r²SCAN+rVV10": 0.0, "optB88-vdW": 0.16, "RPBE": 1.45}, {"member": "F*, 14 in the cell, or 12.8 a nm²", "note": "Its own record lists doubts.", "rev-vdW-DF2": 0.18, "r²SCAN+rVV10": 0.07, "optB88-vdW": 0.2, "RPBE": 1.28}], "agreement": {"margin": 0.05, "all methods but RPBE": {"on_each_member's_sign": {"agree": 8, "disagree": 0, "too_close_to_tell": 1}, "on_each_pair's_order": {"agree": 28, "disagree": 0, "too_close_to_tell": 8}}, "all methods": {"on_each_member's_sign": {"agree": 1, "disagree": 6, "too_close_to_tell": 2}, "on_each_pair's_order": {"agree": 21, "disagree": 3, "too_close_to_tell": 12}}, "r²SCAN+rVV10 against rev-vdW-DF2": {"on_each_member's_sign": {"agree": 8, "disagree": 0, "too_close_to_tell": 1}, "on_each_pair's_order": {"agree": 29, "disagree": 0, "too_close_to_tell": 7}, "mean_difference": -0.114, "mean_absolute_difference_as_percent_of_the_mean_size": 35.3, "mean_absolute_difference_in_changes_between_members_as_percent_of_their_mean_size": 7.7}, "optB88-vdW against rev-vdW-DF2": {"on_each_member's_sign": {"agree": 9, "disagree": 0}, "on_each_pair's_order": {"agree": 28, "disagree": 0, "too_close_to_tell": 8}, "mean_difference": -0.00556, "mean_absolute_difference_as_percent_of_the_mean_size": 6.5, "mean_absolute_difference_in_changes_between_members_as_percent_of_their_mean_size": 9.0}, "RPBE against rev-vdW-DF2": {"on_each_member's_sign": {"agree": 2, "disagree": 6, "too_close_to_tell": 1}, "on_each_pair's_order": {"agree": 22, "disagree": 2, "too_close_to_tell": 12}, "mean_difference": 0.806, "mean_absolute_difference_as_percent_of_the_mean_size": 248.3, "mean_absolute_difference_in_changes_between_members_as_percent_of_their_mean_size": 81.0}}}]}